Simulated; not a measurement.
{"formula": "CsBa2IO6", "space_group": "R-3", "property": "band gap", "method": {"name": "HSE06, without phonons or spin–orbit coupling, but for the values that name the coupling", "program": "dft", "known_error": "In our tests on crystals other than halides to which it gave 4 to 6 eV, HSE06 missed 14 measured band gaps by 0.4 eV on average, nearly always too narrow, and 28 edges of absorption by as much, either way."}, "notes": ["The change that spin–orbit coupling makes to the gap is from HSE06 made self-consistent with it.", "Coordinates of k are in the reciprocal axes of the conventional cell."], "values": {"band_gap_eV": 4.5, "gap_type": "indirect", "valence_top_at": "zone-boundary point k = (0.5, 0, 0.5)", "conduction_bottom_at": "Γ", "least_direct_gap_eV": 4.92, "least_direct_gap_at": "Γ", "band_gap_with_spin_orbit_eV": 4.51, "least_direct_gap_with_spin_orbit_eV": 4.93}, "structure": {"cell": {"a": 6.595, "c": 14.808}, "sites": [["Cs", "3a", 0, 0, 0], ["Ba", "6c", 0, 0, 0.2633], ["I", "3b", 0, 0, 0.5], ["O", "18f", 0.01, 0.2379, 0.5746]], "relaxed_in": "r²SCAN", "starting_structure": "a calculated one from the Alexandria database"}, "ground_state": {"method": "r²SCAN", "program": "dft", "energy_above_hull_meV_per_atom": 77, "band_gap_eV": 3.4, "band_gap_with_spin_orbit_eV": 3.41, "magnetic_order": "none"}, "notes_on_the_results": {"notes": ["The remaining notes are on the crystal's structure and ground state.", "The crystal lies 77 meV per atom above another structure of this formula, one from our own calculations in space group P4/nmm."]}, "run_times": {"this_property": ["HSE06 single point with band energies, 2 runs (10 atoms, 3×3×3 k-mesh): 8 s (bands at 1 k-point) and 17 s (bands at 5 k-points) on 16 vCPUs (Intel Xeon).", "HSE06+SOC single point with band energies (10 atoms, 3×3×3 k-mesh, bands at 1 k-point): 65 s on 16 vCPUs (Intel Xeon).", "Together these used 24 vCPU-minutes."]}}